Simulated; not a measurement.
{"formula": "KV3O8", "space_group": "P2_1/m", "property": "quasiparticle band gap", "method": {"name": "G₀W₀ from r²SCAN with the DFT code's correction for the incomplete basis, without phonons or spin–orbit coupling", "program": "The DFT code, with the basis correction from", "known_error": "In our tests on 28 compounds of Ti, V or Cr, G₀W₀ from r²SCAN with the basis correction and the self-energy's diagonal alone missed 9 measured band gaps by 0.3 eV on average (by 6% in the median) and by 0.9 at worst, and was too wide in 7 and too narrow in 2. It lay from 0.27 eV below to 2.61 eV above the 19 measured optical gaps, which excitons can lower, and differed from them by 32% in the median. Spin–orbit coupling was included in 24 of those tests."}, "notes": ["Excitons absorb light below this gap: by some tens of meV in a covalent semiconductor, by up to several tenths of an eV in an oxide, and by 1 to 4 eV where molecular ions or separate groups, such as NO₂⁻ or VO₄³⁻, hold them.", "Coordinates of k are in the reciprocal axes of the conventional cell."], "structure": {"cell": {"a": 5.001, "b": 8.396, "c": 7.702, "beta": 98.37}, "sites": [["K", "2e", 0.0387, 0.25, 0.4395], ["V", "2e", 0.0735, 0.25, 0.9268], ["V", "4f", 0.4463, 0.5543, 0.1879], ["O", "2e", 0.4068, 0.25, 0.739], ["O", "2e", 0.8901, 0.25, 0.0789], ["O", "4f", 0.1226, 0.6003, 0.2319], ["O", "4f", 0.3179, 0.0877, 0.9942], ["O", "4f", 0.4205, 0.5652, 0.6638]], "relaxed_in": "r²SCAN", "starting_structure": "a calculated one from the Materials Project"}, "values": {"band_gap_eV": 3.39, "gap_type": "indirect", "valence_top_at": "Γ", "conduction_bottom_at": "zone-boundary point k = (0.5, 0, −0.5)", "least_direct_gap_eV": 3.57, "least_direct_gap_at": "near k = (0.33, 0, −0.13)", "numerical_error_eV": 0.25, "quasiparticle_weight_at_valence_top": 0.71, "quasiparticle_weight_at_conduction_bottom": 0.72, "gap_between_the_same_states_in_r²SCAN_eV": 2.31, "gap_between_the_same_states_with_bare_exchange_eV": 14.1}, "measured": ["Measured: band gap 1.91 eV (powder, diffuse reflectance).", "Measured: smallest direct gap 2.23 eV (powder, diffuse reflectance)."], "ground_state": {"method": "r²SCAN", "program": "dft", "energy_above_hull_meV_per_atom": 0, "band_gap_eV": 2.31, "magnetic_order": "none"}, "notes_on_the_results": {"notes": ["On 20 k-points, with the screening and the empty bands cut off at 100 eV, G₀W₀'s gap is an unconverged 3.68 eV between the final edge states. Extrapolating the mesh, from 12 and 20 points, changes that by −0.01 eV. The DFT code's own correction for the incomplete basis, taken from two further runs on that finer mesh, one without it and one with it and with the program's own choice of bands and screening cutoff, changes it by −0.28 eV. An edge lies between the mesh's points, where the correction is interpolated. The numerical error is about ±0.25 eV, mostly from the basis. The basis's share of that error isn't measured for this crystal, but is taken as 40% of the correction, and at least 0.25 eV.", "The compact d levels of V converge very slowly with the basis in GW, so where they form a band edge, the gap rests on the DFT code's correction for that basis, and may be off by a few tenths of an eV. Its accuracy isn't established for V, where the error may be larger.", "As is usual, this G₀W₀ takes only the self-energy's diagonal, and linearises the quasiparticle equation. The weights Z are from the runs without the basis correction.", "The DFT code gives the quasiparticle levels and their correction for the basis, and our own scripts extrapolate them in k-points and interpolate them onto a denser mesh of k-points."]}, "run_times": {"this_property": ["G₀W₀@r²SCAN quasiparticle energies with their ground state, 2 runs (24 atoms, 823 bands, 100 eV screening cutoff): 24 s (12 k-points) and 53 s (20 k-points) on 16 vCPUs.", "r²SCAN single point with band energies (24 atoms, 36 k-points, bands at 10 k-points): 16 s on 4 vCPUs (Intel Xeon).", "G₀W₀@r²SCAN quasiparticle energies without the basis correction, with their ground state (24 atoms, 20 k-points, 823 bands, 100 eV screening cutoff): 1.8 min on 4 vCPUs (Intel Xeon).", "G₀W₀@r²SCAN quasiparticle energies with the basis correction, with their ground state (24 atoms, 20 k-points, 566 bands, 101 eV screening cutoff): 2.3 min on 4 vCPUs (Intel Xeon).", "Together these used 38 vCPU-minutes."]}}